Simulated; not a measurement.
{"material": "Mg₃La on AlGaN₂(0001)", "family": "contacts to nitride semiconductors", "design": {"semiconductor": "AlGaN2", "face": "(0001)", "contact": "Mg3La"}, "name": "Mg₃La on AlGaN₂(0001)", "semiconductor": "AlGaN2", "semiconductor_face": "(0001)", "contact": "Mg3La", "contact_structure": "relaxed from COD 1539226", "contact_space_group": "Fm-3m", "spin": "none, so any magnetic order is left out", "terminating_element": null, "segregated_element": null, "method": "Periodic cells of alternating semiconductor and contact, each with two interfaces and its own orientation of the contact, which takes the strain. The learned potential PET-MAD chose each cell's endings and arrangement. Our DFT code then relaxed all but the semiconductor's middle in r²SCAN (PAW, 480 eV). A barrier joins r²SCAN's Fermi level to the bulk's HSE06 band edges through the electrostatic potential in that middle, with spin–orbit coupling in the valence edge. It is the named face's, and the interface energy is the mean of that face's and the opposite one's. The interface energy is against the bulk semiconductor and the strained contact, whose strain energy is the learned potential's, at the chemical potentials given, which are in the middle of any range that is left free, and against the pure element for any added atoms. That with no reservoir has each cell at the potentials that favour it least, of those that the two crystals allow with the difference between the two mixed elements held as given. A relaxation has settled once its forces are under 0.12 eV/Å and the next step promises under 0.03 eV, or once they are under 0.35 eV/Å and two steps have gained under 0.03 eV.", "check_against_measurements": {"summary": "This method failed its comparison with measurements on such contacts. Against published electron barriers of 13 contacts on GaN and AlN, it was 1.16 eV off (root mean square), though studies of n-type and p-type layers differ by more than that among themselves. Within one study, the difference between two contacts was 1.00 eV off, which is worse than the 0.42 eV of predicting none. AlGaN₂, BN, most compounds and interface energies are unchecked. That comparison came before the search was made to favour stoichiometric faces, and a rerun of most of its cases was still worse than predicting none. The calculated gaps of GaN and AlN are 3.15 and 5.61 eV, against a measured 3.43 (Liu et al., MRS Proceedings) and 6.02 (Physical Review B 82, 075208, 2010). So these values are this method's, and aren't known to be a real contact's.", "properties": {}}, "notes": ["across this face the ordered alloy is a stack of pure planes, and each face is tried with only three of its four endings, so which parent compound's layer the contact meets, and a surplus of up to a plane, needn't be a preference", "on this polar face the barrier is rough, as the potential's slope in the semiconductor's middle is followed in a straight line to the face", "every interface is clean and at 0 K; the search lets the outer 3 to 4 Å of each crystal mix, which for a reactive metal can take up most or all of the contact, as that may be only 11 Å thick", "the search is short and can miss the lowest arrangement, and the barriers have no image lowering or band bending", "the k-mesh is shifted to leave out the zone's centre, so states at a band's very edge aren't sampled; a negative barrier means that the Fermi level lies in the band, and its size is rough", "VASP supplied the band edges' small steps from the k-mesh to the true extrema, and the spin–orbit shift", "the two mixed elements' chemical potentials differ as the energies of formation of AlN and GaN do, or as nearly as the contact allows", "in choosing the cells, any more or less N than a stoichiometric face has was priced at whichever end of the semiconductor's range of chemical potentials favours it least", "AlGaN₂ is an ordered crystal, which stands for the alloy with equal parts", "the search could add or remove outer atoms, so the element that meets the contact needn't be the one that usually ends this face"], "caution": "Some of these results are doubtful; see the notes after them.", "electron_barrier_eV": 0.92, "hole_barrier_eV": 3.26, "hse06_band_gap_eV": 4.18, "interface_energy_J_per_m2": 0.17, "interface_energy_with_no_reservoir_J_per_m2": 0.33, "values_are": "means over the cells", "cells_without_a_result": 0, "barrier_standard_error_eV": 0.27, "barrier_standard_error_is": "from the 0.27 eV by which such a contact's cells usually scatter", "chemical_potentials_against_the_elements_eV": {"Al": -2.6, "Ga": -0.65, "N": -0.65, "Mg": -0.1, "La": -0.31}, "cells": [{"contact_face": "(111)", "contact_strains_percent": [2.7, 2.7], "area_angstrom2": 25.7, "formula": "Al12Ga15La5Mg10N27", "electron_barrier_eV": 0.92, "hole_barrier_eV": 3.26, "interface_energy_J_per_m2": 0.17, "rough_electron_barrier_at_the_opposite_face_eV": 3.09, "k_mesh": [6, 6, 1], "largest_force_eV_per_angstrom": 0.097, "relaxation_settled": true, "thickest_mixed_layer_angstrom": 5.9, "contact_atoms": 15, "contact_atoms_over_3.6_angstrom_from_the_semiconductors": 5, "structure_from_the_learned_potential": {"lattice_angstrom": [[0.0, 5.448, 0.0], [-4.718, -2.724, 0.0], [1.102, -1.015, 40.353]], "species": ["Mg", "N", "La", "Mg", "Mg", "N", "N", "Ga", "Ga", "Ga", "La", "N", "N", "N", "Al", "Al", "Al", "N", "N", "N", "Ga", "Ga", "Ga", "N", "N", "N", "Al", "Al", "Al", "N", "N", "N", "Ga", "Ga", "Ga", "N", "N", "N", "Al", "Al", "Al", "N", "N", "N", "Ga", "Ga", "Ga", "N", "N", "N", "Al", "Al", "Al", "Ga", "N", "N", "N", "Ga", "La", "Ga", "Mg", "Mg", "La", "Mg", "Mg", "Mg", "La", "Mg", "Mg"], "cartesian_positions_angstrom": [[-1.25, -0.698, -16.86], [-0.504, 3.347, -15.556], [-2.808, 2.022, -15.447], [-4.656, -0.724, -14.013], [-1.344, 4.428, -13.845], [-1.692, 0.956, -13.565], [-3.157, 3.469, -13.534], [-3.404, 1.638, -12.612], [-1.262, 0.805, -11.529], [-3.124, -1.51, -11.513], [-4.719, 0.911, -9.676], [-3.206, 1.781, -7.931], [-1.515, 4.506, -7.931], [-0.001, 1.882, -7.929], [-1.635, 2.687, -7.315], [-3.084, -0.038, -7.315], [-0.001, 0.072, -7.314], [-3.135, -0.006, -5.418], [-0.001, 0.013, -5.417], [-1.585, 2.717, -5.418], [-4.719, -0.9, -4.766], [-1.567, 4.536, -4.766], [-3.153, 1.813, -4.765], [-4.718, -0.908, -2.798], [-1.573, 4.54, -2.798], [-3.145, 1.816, -2.798], [-3.145, 0.0, -2.226], [0.0, 0.0, -2.226], [-1.573, 2.724, -2.226], [-3.145, 0.0, -0.334], [0.0, 0.0, -0.334], [-1.573, 2.724, -0.334], [-4.718, -0.908, 0.334], [-1.573, 4.54, 0.334], [-3.145, 1.816, 0.334], [-4.718, -0.908, 2.3], [-1.573, 4.54, 2.3], [-3.145, 1.816, 2.3], [-3.145, 0.0, 2.872], [0.0, 0.0, 2.872], [-1.573, 2.724, 2.872], [-3.146, 0.008, 4.777], [0.004, -0.003, 4.776], [-1.58, 2.723, 4.775], [-4.72, -0.907, 5.406], [-1.573, 4.54, 5.411], [-3.146, 1.818, 5.44], [-0.0, 1.817, 7.367], [-1.572, 4.538, 7.379], [-3.145, 1.819, 7.462], [-3.145, -0.044, 7.944], [-0.041, 0.025, 7.953], [-1.532, 2.746, 7.957], [-3.152, 1.815, 10.068], [-3.18, -0.019, 9.849], [-0.005, 0.041, 9.862], [-1.537, 2.696, 9.874], [-4.709, -0.91, 10.638], [-1.596, -0.906, 11.335], [-4.409, -0.941, 13.209], [-0.388, 4.494, 14.484], [-2.116, 1.763, 14.587], [-3.769, -0.953, 16.153], [-0.616, 4.498, 17.381], [-2.18, 1.761, 18.357], [-3.745, -0.97, 19.529], [-0.605, 4.479, 20.497], [-2.14, 1.695, 21.543], [-3.485, -1.412, 22.927]]}, "structure_relaxed_in_r2scan": {"lattice_angstrom": [[0.0, 5.448, 0.0], [-4.718, -2.724, 0.0], [1.083, -0.976, 40.426]], "species": ["Mg", "N", "La", "Mg", "Mg", "N", "N", "Ga", "Ga", "Ga", "La", "N", "N", "N", "Al", "Al", "Al", "N", "N", "N", "Ga", "Ga", "Ga", "N", "N", "N", "Al", "Al", "Al", "N", "N", "N", "Ga", "Ga", "Ga", "N", "N", "N", "Al", "Al", "Al", "N", "N", "N", "Ga", "Ga", "Ga", "N", "N", "N", "Al", "Al", "Al", "Ga", "N", "N", "N", "Ga", "La", "Ga", "Mg", "Mg", "La", "Mg", "Mg", "Mg", "La", "Mg", "Mg"], "cartesian_positions_angstrom": [[-1.216, -0.727, -16.92], [-0.471, 3.357, -15.58], [-2.814, 2.016, -15.493], [-4.662, -0.754, -14.103], [-1.353, 4.421, -13.923], [-1.708, 0.956, -13.61], [-3.159, 3.452, -13.57], [-3.464, 1.602, -12.644], [-1.258, 0.826, -11.622], [-3.129, -1.503, -11.599], [-4.715, 0.917, -9.654], [-3.204, 1.785, -7.924], [-1.515, 4.51, -7.919], [0.0, 1.885, -7.92], [-1.636, 2.69, -7.31], [-3.083, -0.035, -7.308], [-0.001, 0.077, -7.307], [-3.134, -0.005, -5.411], [0.0, 0.014, -5.41], [-1.585, 2.719, -5.412], [-4.718, -0.898, -4.766], [-1.566, 4.537, -4.766], [-3.152, 1.813, -4.766], [-4.718, -0.908, -2.798], [-1.573, 4.54, -2.798], [-3.145, 1.816, -2.798], [-3.145, 0.0, -2.226], [0.0, 0.0, -2.226], [-1.573, 2.724, -2.226], [-3.145, 0.0, -0.334], [0.0, 0.0, -0.334], [-1.573, 2.724, -0.334], [-4.718, -0.908, 0.334], [-1.573, 4.54, 0.334], [-3.145, 1.816, 0.334], [-4.718, -0.908, 2.3], [-1.573, 4.54, 2.3], [-3.145, 1.816, 2.3], [-3.145, 0.0, 2.872], [0.0, 0.0, 2.872], [-1.573, 2.724, 2.872], [-3.144, 0.006, 4.776], [0.007, -0.004, 4.775], [-1.577, 2.72, 4.773], [-4.718, -0.909, 5.41], [-1.571, 4.538, 5.412], [-3.143, 1.817, 5.44], [0.002, 1.815, 7.368], [-1.568, 4.536, 7.373], [-3.14, 1.816, 7.444], [-3.14, -0.043, 7.949], [-0.033, 0.019, 7.956], [-1.531, 2.743, 7.963], [-3.148, 1.814, 10.105], [-3.176, -0.022, 9.839], [-0.0, 0.039, 9.849], [-1.528, 2.694, 9.868], [-4.7, -0.915, 10.64], [-1.593, -0.908, 11.343], [-4.438, -0.961, 13.206], [-0.47, 4.481, 14.515], [-2.185, 1.784, 14.585], [-3.798, -0.953, 16.177], [-0.63, 4.495, 17.409], [-2.175, 1.768, 18.341], [-3.716, -0.97, 19.529], [-0.557, 4.467, 20.529], [-2.103, 1.7, 21.558], [-3.486, -1.4, 22.975]]}}], "notes_on_the_results": {"notes": ["in its cell the two crystals have mixed, so the interface isn't abrupt: the barrier there is that of the mixed layer found, and not of the contact's own crystal and face, and the interface energy includes the heat of that reaction, as far as this thin cell and short search let it go", "the search could add or remove atoms at the chemical potentials given, as if from a reservoir, and the interface energy includes what that gained; had the two crystals been their only source, with pure elements left over or the alloy's proportions shifted, the same cells would give 0.33 J/m², or less if those elements reacted in turn"]}, "run_times": ["structure search with the learned potential PET-MAD (69 atoms): 274 s on 16 vCPUs (Intel Xeon).", "r²SCAN relaxation in our DFT code (69 atoms): 93 s on 16 vCPUs (AMD EPYC).", "r²SCAN single point in our DFT code (69 atoms): 105 s on 16 vCPUs (AMD EPYC)."]}